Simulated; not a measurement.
{"formula": "LaY2Au3", "space_group": "P4/mmm", "property": "relaxed structure and formation energy", "method": {"name": "r²SCAN", "program": "our DFT code", "known_error": "On alloys and other crystals with few anions or none in our tests, it missed measured formation enthalpies by 0.05 eV per atom and volumes by 1.5% on average. Its competing phases and elements may have used any of our builds. Put on one zero, their energies agreed within 0.13 meV per atom in nine of ten, but about one magnetic run in fifty ended in another state."}, "notes": ["A learned potential took the relaxation's first steps, and DFT finished it. No distortion of lower symmetry was looked for, except any that an order of spins or orbitals brings, so the crystal may be unstable against one.", "The values with spin–orbit coupling rest on a further run, with no atom moved. All the others leave it out. In our tests on six compounds, our DFT code and VASP differed by 0.01 eV per atom on average in the coupling's effect on the formation energy.", "The hull is built from a list of measured and predicted phases of these elements, in the same method. Most of those were relaxed by a learned potential and then loosely by DFT, which in a few left the potential's cell as it was.", "In our tests the cohesive energies of 22 transition metals missed by 0.4 eV per atom on average, and a compound carries its elements' errors in proportion.", "The states at the Fermi level are averaged over about 0.1 eV.", "A label such as Au1 counts that element's sites, in the structure's order.", "The formation energy is relative to double hcp La, hcp Y (ferromagnetic in r²SCAN, unlike the real metal; the moments lower that metal by about 40 meV per Y atom) and fcc Au.", "Our list of phases has no other structure of this formula, so none was compared."], "structure": {"cell": {"a": 3.643, "c": 10.943}, "sites": [["La", "1a", 0, 0, 0], ["Y", "2g", 0, 0, 0.3393], ["Au", "1d", 0.5, 0.5, 0.5], ["Au", "2h", 0.5, 0.5, 0.1897]], "relaxed_in": "r²SCAN", "before_relaxation": {"source": "a calculated one from the Alexandria database", "space_group": "P4/mmm", "cell": {"a": 3.63, "c": 11.178}, "sites": [["La", "1a", 0, 0, 0], ["Y", "2g", 0, 0, 0.3386], ["Au", "1d", 0.5, 0.5, 0.5], ["Au", "2h", 0.5, 0.5, 0.1865]]}}, "values": {"formation_energy_eV_per_atom": -0.886, "energy_above_hull_meV_per_atom": 52, "cohesive_energy_eV_per_atom": 4.63, "band_gap_eV": 0.0, "states_at_fermi_level_per_eV_per_atom": 0.64, "unenhanced_sommerfeld_coefficient_mJ_per_K2_per_mol_of_atoms": 1.52, "density_g_per_cm3": 10.38, "volume_Å3_per_atom": 24.2, "magnetic_order": "none", "formation_energy_with_spin_orbit_eV_per_atom": -0.912, "band_gap_with_spin_orbit_eV": 0.0, "states_at_fermi_level_with_spin_orbit_per_eV_per_atom": 0.61, "dimensions_of_bonding": 3, "is_polar": false, "nearest_neighbours_Å": {"Y–Au": 3.05, "La–Au": 3.31}, "neighbours": {"La": "8 Au at 3.31 Å, 4 La at 3.64 Å and 2 Y at 3.71 Å", "Y": "8 Au (4 at 3.05 and 4 at 3.12 Å), 5 Y (1 at 3.52 and 4 at 3.64 Å) and 1 La at 3.71 Å", "Au1": "8 Y at 3.12 Å and 2 Au at 3.40 Å", "Au2": "4 Y at 3.05 Å, 4 La at 3.31 Å and 1 Au at 3.40 Å"}, "lowest_mixture_of_other_formulas": [{"formula": "YAu", "space_group": "Cmcm", "share_of_atoms": 0.667, "formation_energy_eV_per_atom": -0.957, "structure_is_from": "the Materials Project"}, {"formula": "LaAu", "space_group": "Cmcm", "share_of_atoms": 0.333, "formation_energy_eV_per_atom": -0.9, "structure_is_from": "the Materials Project"}], "energy_above_that_mixture_meV_per_atom": 52}, "notes_on_the_results": {"notes": ["No lower state came from starting with parallel or opposed spins."]}, "run_times": {"relaxation_and_ground_state": ["The learned potential PET-MAD, first guess at the structure, which DFT may not use (6 atoms): 10 s on 4 vCPUs (AMD EPYC).", "Our DFT code, r²SCAN single point, 10 runs: from 10 s (6 atoms, 256 k-points, light settings) to 40 s (12 atoms, 128 k-points, spin-polarised, light settings) on 4 vCPUs (AMD EPYC), summing to 3.3 min.", "Our DFT code, r²SCAN relaxation (6 atoms, 256 k-points, 5 steps): 20 s on 4 vCPUs (AMD EPYC).", "Our DFT code, r²SCAN relaxation (6 atoms, 588 k-points, 5 steps): 11 s on 16 vCPUs (AMD EPYC).", "Our DFT code, r²SCAN single point with band energies (6 atoms, 324 k-points, bands at 156 k-points): 16 s on 4 vCPUs (AMD EPYC).", "Our DFT code, r²SCAN single point with density of states (6 atoms, 128 k-points, 1,024-point k-mesh for the density of states): 13 s on 4 vCPUs (AMD EPYC).", "Our DFT code, r²SCAN+SOC single point with density of states (6 atoms, 128 k-points, 1,024-point k-mesh for the density of states): 17 s on 16 vCPUs (AMD EPYC).", "Together these used 24 vCPU-minutes."]}}